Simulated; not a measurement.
{"formula": "Rb2LiVS4", "space_group": "Fddd", "property": "vacancy", "of": {"defect": "S vacancy", "charge": 0}, "method": {"name": "r²SCAN+rVV10 supercell, relaxed in a fixed cell", "program": "dft", "known_error": "In 25 pure metals the vacancy's energy was 0.3 eV from the measured one on average and up to 1.1 eV off, and five vacancies other than O's in compounds with a gap were 0.2 to 1.1 eV too low; no alloy or metallic compound was checked, and of magnetic compounds only two oxides, whose O vacancies were 0.3 and 0.9 eV too high."}, "notes": ["It is in a supercell of 64 atoms that repeats every 11.6 Å.", "In the compound the chemical potential of S is at most its element's, and wherever it is lower, the vacancy costs less by as much.", "Only the neutral defect was calculated, though in a crystal with a gap a charged one may cost less.", "The remaining notes are on the crystal's structure and ground state.", "The gap in r²SCAN+rVV10 is typically 20 to 30% too narrow, by our tests."], "structure": {"origin_choice": 2, "cell": {"a": 5.786, "b": 13.011, "c": 23.057}, "sites": [["Rb", "16g", 0.125, 0.125, 0.4463], ["Li", "8a", 0.125, 0.125, 0.125], ["V", "8b", 0.125, 0.125, 0.625], ["S", "32h", 0.0923, 0.28, 0.9283]], "relaxed_in": "r²SCAN+rVV10", "starting_structure": "a measured one from the Crystallography Open Database"}, "values": {"formation_energy_with_its_atom_put_in_its_element_eV": 3.1, "the_same_with_no_atom_moved_eV": 3.49, "element_as": "orthorhombic S₈ (space group Fddd)", "change_of_net_moment_muB": 2.0}, "ground_state": {"method": "r²SCAN+rVV10", "program": "dft", "energy_above_hull_meV_per_atom": 0, "magnetic_order": "none"}, "notes_on_the_results": {"notes": ["Relaxing moves the nearest atoms: 1 V by 0.23 Å outwards; 1 Li by 0.24 Å outwards.", "The crystal's gap in r²SCAN+rVV10 is 1.80 eV, and the vacancy leaves 1.0 electrons in it, about 0.6 eV above the valence band, and 1.0 electrons in levels about 0.2 eV under the conduction band. In so small a cell, the vacancy's energy can lie 0.5 eV from a lone one's.", "A learned potential (PET-OMat) gave DFT its first guess, and found no other low minimum by pushing the atoms around this vacancy. A single point with spin on the lowest form without it kept its moment, but lay higher, so that form was also relaxed with spin. That gave the lowest form. Such a search can miss a still lower form. Also relaxed: the same site from its first guess, 0.13 eV higher (its largest move is Rb's 0.36 Å and its highest filled level lies about 1.5 eV above the valence band)."]}, "run_times": {"this_property": ["The learned potential PET-OMat, relaxations of a supercell with a vacancy (63 atoms, 1 defect position): 69 s on 16 vCPUs (AMD EPYC).", "r²SCAN+rVV10 relaxation in a fixed cell, 2 runs (63 atoms, 6 k-points, 6 steps): 36 s each on 16 vCPUs (AMD EPYC).", "r²SCAN+rVV10 single point, 5 runs: from 9 s (16 atoms, 32 k-points) to 73 s (63 atoms, 6 k-points, spin-polarised) on 16 vCPUs (AMD EPYC), summing to 3.4 min.", "r²SCAN+rVV10 single point (16 atoms, 24 k-points): 16 s on 4 vCPUs (AMD EPYC).", "r²SCAN+rVV10 relaxation in a fixed cell, 3 runs (6 k-points): from 43 s (64 atoms, 6 steps) to 4.7 min (63 atoms, spin-polarised, 7 steps) on 16 vCPUs (Intel Xeon), summing to 6.7 min.", "r²SCAN+rVV10 single point, 4 runs (63 atoms, spin-polarised): from 3.0 min (8 k-points) to 6.5 min (6 k-points) on 4 vCPUs (Intel Xeon), summing to 19 min.", "Together these used 4.6 vCPU-hours.", "Its runs, timed or not, include those on the perfect crystal, but not any shared ones behind its element's energy."]}}